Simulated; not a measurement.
{"formula": "BaIrGa3", "space_group": "Pm-3m", "property": "electric field gradients and quadrupole couplings", "method": {"name": "r²SCAN", "program": "dft", "known_error": "In our tests on 74 crystals, 83 quadrupole couplings of various elements lay typically 10% from the measured ones, and within 25% four times in five, though small ones can be far off."}, "notes": ["The gradients are for atoms at rest. Vzz is the tensor's principal value of largest size. A coupling is the size of eQVzz/h, for the isotope's tabulated quadrupole moment Q (Stone, IAEA, INDC(NDS)-0833, 2021).", "Spin–orbit coupling is left out, which can move the gradients at and beside Ir. In our tests it moved some heavy elements' by next to nothing, and Bi's in Bi₂Se₃ by over half."], "caution": "The crystal's structure or ground state is in some doubt; see the notes after the results.", "values": {"sites": {"Ba": {"Vzz_1e21_V_per_m2": 0.0}, "Ir": {"Vzz_1e21_V_per_m2": 0.0}, "Ga": {"Vzz_1e21_V_per_m2": -20.8, "asymmetry": 0.0, "Vzz_axis": "along ⟨100⟩ (towards a neighbouring Ir)", "isotope": "69Ga", "quadrupole_coupling_size_MHz": 85.9, "highest_NQR_line_MHz": 43.0}}}, "structure": {"cell": {"a": 4.848}, "sites": [["Ba", "1a", 0, 0, 0], ["Ir", "1b", 0.5, 0.5, 0.5], ["Ga", "3c", 0, 0.5, 0.5]], "relaxed_in": "r²SCAN", "starting_structure": "a calculated one from the Alexandria database"}, "ground_state": {"method": "r²SCAN", "program": "dft", "energy_above_hull_meV_per_atom": 60, "magnetic_order": "none"}, "notes_on_the_results": {"notes": ["Among the atoms of Ga, Vzz lies along 3 different directions.", "By Löwdin's projections, Ga's p orbital along the axis of Vzz holds 0.86 electrons, and the two across it 0.53 each on average. These counts move charge from anions to cations, so they compare only between sites with like neighbours, and to about 0.03 electron. In our tests such counts followed large changes of a gradient, but not always those of about 10%.", "The remaining notes are on the crystal's structure and ground state.", "Another structure of this formula, one from OQMD in space group Imma, lies 60 meV per atom below the crystal."]}, "run_times": {"this_property": ["r²SCAN single point with electric field gradients, 2 runs (5 atoms): 20 s (13×13×13 k-mesh) and 29 s (3,456 k-points) on 4 vCPUs (Intel Xeon).", "r²SCAN single point (5 atoms, 864 k-points): 6 s on 4 vCPUs (AMD EPYC).", "Together these used 3.7 vCPU-minutes."]}}